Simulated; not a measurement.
{"material": "amorphous Si₅₄P₂₉Ba₁₇ oxide", "nominal_atomic_percent": {"Ba": 5.71, "O": 66.39, "P": 9.75, "Si": 18.15}, "how_its_cells_were_made": "The learned potential PET-MAD-S 1.6 cooled 6 melts of about 102 atoms (starting temperature 3800 to 4400 K) at 83 to 96 K/ps, with its pressure corrected to DFT's, to 45% of their starting temperature, and then to 300 K in a few ps. VASP, in r²SCAN+rVV10 without spin, then relaxed each glass's atoms and volume at 0 K. Springs kept the hot anions from pairing. So fast a quench leaves more disorder than a real glass has, and the composition may really crystallise or unmix.", "cell": "Number 5 of 6. One cell's values scatter about the glass's.", "atoms_in_the_cell": {"Ba": 6, "O": 69, "P": 10, "Si": 19}, "structure": {"method": "A learned potential's quench, last relaxed in r²SCAN+rVV10 by our DFT code.", "cubic_cell_side_angstrom": 11.468, "positions_angstrom": {"Ba": [[9.85, 4.55, 8.9], [2.48, 4.47, 3.38], [5.84, 3.57, 10.83], [5.9, 4.94, 6.78], [0.13, 7.41, 3.72], [2.04, 10.89, 6.44]], "O": [[1.23, 6.22, 1.62], [2.32, 4.59, 8.62], [8.96, 6.37, 1.5], [5.11, 7.7, 4.21], [11.38, 4.52, 3.79], [8.82, 0.6, 10.43], [4.92, 1.14, 4.99], [3.53, 11.17, 2.38], [7.47, 7.79, 3.14], [1.93, 7.04, 7.8], [6.61, 0.01, 11.02], [7.58, 1.99, 0.73], [8.73, 10.83, 6.37], [9.39, 8.56, 9.94], [6.48, 2.73, 3.72], [7.43, 3.38, 8.49], [11.31, 1.44, 9.15], [10.04, 4.07, 1.48], [3.13, 10.03, 11.13], [4.31, 3.06, 8.41], [7.41, 0.66, 4.48], [2.69, 7.42, 11.14], [1.06, 5.49, 10.52], [6.81, 2.34, 6.18], [8.46, 8.2, 7.54], [1.49, 3.05, 10.33], [2.6, 6.91, 4.42], [3.39, 4.56, 10.99], [1.65, 1.01, 1.23], [10.96, 11.05, 1.99], [11.09, 10.42, 10.63], [8.36, 4.68, 10.96], [4.52, 6.42, 8.17], [3.45, 8.75, 8.92], [8.98, 3.22, 3.7], [8.46, 5.74, 7.09], [6.89, 9.63, 4.9], [9.49, 8.85, 1.8], [7.26, 4.97, 4.45], [5.14, 8.4, 10.88], [7.03, 7.24, 5.81], [3.97, 1.04, 0.13], [5.91, 6.09, 0.12], [1.75, 9.28, 2.41], [8.37, 11.13, 1.29], [4.72, 11.18, 9.38], [0.4, 8.81, 8.75], [0.08, 7.81, 11.19], [6.79, 0.79, 8.36], [2.26, 0.51, 9.61], [7.09, 9.8, 9.07], [7.11, 7.32, 9.72], [9.47, 7.44, 5.36], [11.16, 2.09, 2.64], [10.84, 1.29, 0.07], [9.86, 11.06, 8.55], [0.61, 8.54, 6.31], [7.25, 8.21, 0.56], [7.46, 4.3, 2.02], [10.97, 6.67, 7.79], [9.18, 10.45, 3.77], [1.94, 2.32, 7.8], [3.17, 3.98, 6.3], [1.61, 11.3, 4.01], [3.65, 2.5, 2.31], [3.76, 8.35, 6.41], [11.07, 0.37, 6.43], [9.07, 1.64, 7.31], [3.35, 9.6, 4.31]], "P": [[6.3, 7.4, 11.07], [3.07, 3.48, 7.69], [7.59, 3.88, 3.51], [8.51, 7.08, 6.42], [2.45, 10.34, 3.2], [9.8, 0.23, 7.16], [7.88, 0.66, 0.2], [0.54, 7.72, 7.57], [2.17, 4.46, 10.19], [6.28, 1.64, 4.86]], "Si": [[8.71, 4.83, 1.0], [6.33, 11.16, 9.42], [3.62, 8.05, 4.8], [3.54, 11.44, 10.47], [1.39, 1.81, 9.27], [8.07, 10.7, 4.89], [6.63, 8.09, 4.47], [10.98, 8.89, 10.13], [3.22, 1.16, 1.63], [10.46, 0.38, 10.15], [3.55, 8.6, 10.52], [10.49, 3.54, 2.95], [1.27, 6.79, 0.17], [8.27, 7.77, 1.76], [7.51, 2.05, 7.67], [8.05, 8.51, 9.06], [9.54, 10.41, 2.2], [0.07, 1.02, 1.49], [3.5, 7.54, 7.81]]}}, "density": {"method": "The volume that VASP's r²SCAN+rVV10 gave after the learned potential's quench.", "known_error": "It was 4% from the measured density (root mean square) in 45 oxide glasses and dense films.", "g_per_cm3": 3.05}, "thermal_conductivity": {"method": "Calculated by the harmonic theory of Allen and Feldman, in r²SCAN+rVV10 without spin, by our plane-wave PAW DFT code. That relaxed the cell's atoms again at its volume, to 0.003 eV/Å, and found its force constants by perturbation theory, at 500 eV and Γ. They were interpolated to 4×4×4 wavevectors, with the long-ranged forces of the Born charges. A mode's diffusivity sums its couplings to the others by the heat flux, and we gave that sum's delta function a Gaussian's standard deviation of 1.4 meV, which is four spacings of the lower half of the modes. The modes have Bose–Einstein statistics, and the structure is frozen at every temperature. Anharmonicity, the long free paths of sound waves, any electrons' heat and a film's interfaces are left out.", "known_error": "It usually reads low, and it failed its check on films. For about 55 bulk oxide glasses at room temperature, it gave a median 0.8 of the measured value, and 0.65 to 1.1 for eight in ten. About a quarter of those were measured as diffusivities, which we multiplied by our own heat capacities. For 19 oxide and nitride films the median was 0.8 too, but that range was 0.5 to 1.6, and it predicted the changes between one laboratory's films no better than assuming none. In–Zn and In–Ga–Zn oxides read 0.45 to 0.75, and no oxide of Hf or Zr could be checked. Other temperatures are nearly unchecked, and the cold values can be much lower still, as Si₃N₄'s was at 100 K.", "at_300_k_w_per_m_k": 0.605, "along_x_y_and_z_at_300_k_w_per_m_k": [0.618, 0.606, 0.593], "by_temperature_w_per_m_k": {"100 K": 0.332, "150 K": 0.434, "200 K": 0.508, "250 K": 0.563, "300 K": 0.605, "400 K": 0.667, "500 K": 0.707, "600 K": 0.734}}, "dielectric_response": {"method": "Perturbation theory in r²SCAN+rVV10 by our DFT code, on a shifted 2×2×2 mesh, with the ions' part from the harmonic modes at Γ. One soft mode can dominate that part in a cell.", "known_error": "These weren't themselves checked against measurements. In 356 oxide cells both constants were a median 2% above those of a method in VASP, whose static constant erred by about 25% against measured oxides. That one was 1.6 to 1.8 times too high for five of nine films with much La or Zr, and only 0.4 to 0.6 of the four highest measured constants, those of Nb₂O₅, SrTa₂O₆, LaLuO₃ and a bismuth borate.", "electronic_dielectric_constant": 2.43, "static_dielectric_constant": 6.11, "mean_born_charges_e": {"Ba": 2.64, "O": -1.64, "P": 3.44, "Si": 3.32}}, "run_times": ["r²SCAN+rVV10 relaxation, perturbation theory with a field and Allen–Feldman sums in our DFT code (104 atoms): 513 s on 16 vCPUs (AMD EPYC)."]}